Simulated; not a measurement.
{"formula": "TlPb2IrO8", "space_group": "Cmmm", "property": "relaxed structure and formation energy", "method": {"name": "r²SCAN", "program": "The DFT code, and the DFT code for spin–orbit coupling, in r²SCAN's locally collinear form", "known_error": "On oxides and halides in our tests, it missed measured formation enthalpies by 0.07 eV per atom and volumes by 1% on average. Its competing phases and elements may have used any of our builds. Put on one zero, their energies agreed within 0.13 meV per atom in nine of ten, but about one magnetic run in fifty ended in another state."}, "notes": ["A learned potential took the relaxation's first steps, and DFT finished it. No distortion of lower symmetry was looked for, except any that an order of spins or orbitals brings, so the crystal may be unstable against one.", "The hull is built from a list of measured and predicted phases of these elements, in the same method. Most of those were relaxed by a learned potential and then loosely by DFT, which in a few left the potential's cell as it was.", "In our tests the cohesive energies of 22 transition metals missed by 0.4 eV per atom on average, and a compound carries its elements' errors in proportion.", "Without spin–orbit coupling, which lowers free atoms of Tl, Pb, Bi and Po, the cohesive energy is too high.", "The states at the Fermi level are averaged over about 0.1 eV.", "A label such as O1 counts that element's sites, in the structure's order.", "The formation energy is relative to hcp Tl, fcc Pb, fcc Ir and O₂ molecules.", "Our list of phases has no other structure of this formula, so none was compared.", "Without a U, r²SCAN can turn an insulating oxide or halide with moments into a metal.", "The magnetic orders were compared without spin–orbit coupling, which is strong on Ir, and can change which is lowest.", "r²SCAN can give a metal moments that are too large, or that the real one lacks, and can choose the wrong order."], "values": {"formation_energy_eV_per_atom": -0.853, "energy_above_hull_meV_per_atom": 59, "cohesive_energy_eV_per_atom": 3.98, "band_gap_eV": 0.0, "states_at_fermi_level_per_eV_per_atom": 0.06, "unenhanced_sommerfeld_coefficient_mJ_per_K2_per_mol_of_atoms": 0.13, "density_g_per_cm3": 9.73, "volume_Å3_per_atom": 13.36, "magnetic_order": "antiferromagnetic", "kind_of_order_is_decided_in_this_method": true, "net_moment_μB_per_formula_unit": 0.0, "formation_energy_with_spin_orbit_eV_per_atom": -0.81, "band_gap_with_spin_orbit_eV": 0.0, "states_at_fermi_level_with_spin_orbit_per_eV_per_atom": null, "dimensions_of_bonding": 3, "is_polar": false, "nearest_neighbours_Å": {"Ir–O": 1.94, "Tl–O": 2.13, "Pb–O": 2.16}, "neighbours": {"Tl": "6 O (2 at 2.13 and 4 at 2.31 Å)", "Pb": "6 O (2 at 2.16, 2 at 2.17 and 2 at 2.24 Å) [PbO₆ octahedron, angles 73 to 102°]", "Ir": "6 O (2 at 1.94 and 4 at 1.96 Å) [IrO₆ octahedron, angles 80 to 100°]", "O1": "1 Tl at 2.13 Å and 2 Pb at 2.17 Å", "O2": "1 Ir at 1.94 Å and 2 Pb at 2.24 Å", "O3": "1 Ir at 1.96 Å, 1 Pb at 2.16 Å and 1 Tl at 2.31 Å"}, "shortest_distances_of_other_pairs_Å": {"Pb–Pb": 3.36, "Tl–Ir": 3.42, "Pb–Ir": 3.81, "Tl–Pb": 3.84}, "lowest_mixture_of_other_formulas": [{"formula": "Pb2Ir2O7", "space_group": "Fd-3m", "share_of_atoms": 0.458, "formation_energy_eV_per_atom": -1.102, "structure_is_from": "the Materials Project"}, {"formula": "PbO2", "space_group": "P4_2/mnm", "share_of_atoms": 0.25, "formation_energy_eV_per_atom": -0.964, "structure_is_from": "the Materials Project"}, {"formula": "Tl2O3", "space_group": "Ia-3", "share_of_atoms": 0.208, "formation_energy_eV_per_atom": -0.783, "structure_is_from": "the Materials Project"}, {"formula": "O2", "space_group": "C2/m", "share_of_atoms": 0.083, "formation_energy_eV_per_atom": -0.028, "structure_is_from": "the Materials Project"}], "energy_above_that_mixture_meV_per_atom": 59}, "structure": {"cell": {"a": 6.853, "b": 6.831, "c": 6.849}, "sites": [["Tl", "2a", 0, 0, 0], ["Pb", "4l", 0, 0.5, 0.2547], ["Ir", "2d", 0, 0, 0.5], ["O", "4g", 0.3114, 0, 0], ["O", "4h", 0.2837, 0, 0.5], ["O", "8n", 0, 0.1847, 0.2819]], "relaxed_in": "r²SCAN", "before_relaxation": {"source": "a calculated one from the Alexandria database", "space_group": "Cmmm", "cell": {"a": 6.95, "b": 6.995, "c": 6.971}, "sites": [["Tl", "2a", 0, 0, 0], ["Pb", "4l", 0, 0.5, 0.254], ["Ir", "2d", 0, 0, 0.5], ["O", "4g", 0.3104, 0, 0], ["O", "4h", 0.2793, 0, 0.5], ["O", "8n", 0, 0.1831, 0.2851]]}}, "notes_on_the_results": {"notes": ["The values with spin–orbit coupling rest on a further run, with no atom moved and the spins started along c. All the others leave it out. In our tests on four compounds of Pb, formation energies lay 0.12 eV per atom below measured enthalpies on average without the coupling, and 0.03 below with it. The states vary steeply with energy near the Fermi level, so their average can be far from the density at that level itself.", "Through its 6 O, Tl shares edges with 2 Ir, and corners with 8 Pb. Through its 6 O, Pb shares edges with 2 Pb, and corners with 4 Tl and 4 Ir. Through its 6 O, Ir shares edges with 2 Tl, and corners with 8 Pb.", "It has no gap, as the valence and conduction bands overlap, by at least 0.44 eV.", "With spin–orbit coupling it has no gap, as the valence and conduction bands overlap by at least 0.32 eV. Without it there is none, as they overlap by at least 0.44 eV. The two overlaps come from different k-points, so a change in them needn't all be the coupling's.", "With spin–orbit coupling, Ir's spin density can point many ways within each atom, and r²SCAN has no unique form for that. The run with it takes the locally collinear form, which follows the spin's direction at each point. The gap and Ir's spin can depend strongly on that choice, and on the code. The projected form, which is the DFT code's default and takes only the spin along one axis, tends to give narrower gaps, and the multicollinear form wider ones. None is known to be the most accurate. We haven't tested this form's energies or densities of states against another code.", "No value is given for the states at the Fermi level with spin–orbit coupling, since the states vary too steeply with energy there for an average to describe them."]}, "run_times": {"relaxation_and_ground_state": ["The learned potential PET-MAD, first guess at the structure, which DFT may not use (12 atoms): 21 s on 4 vCPUs (AMD EPYC).", "r²SCAN single point, 6 runs: from 9 s (12 atoms, 108 k-points, light settings) to 24 s (24 atoms, 54 k-points, spin-polarised, light settings) on 4 vCPUs (Intel Xeon), summing to 87 s.", "r²SCAN single point, 6 runs (spin-polarised): from 7 s (24 atoms, 54 k-points, light settings) to 31 s (24 atoms, 90 k-points, light settings) on 16 vCPUs (Intel Xeon), summing to 84 s.", "r²SCAN relaxation, 2 runs (spin-polarised): 27 s (24 atoms, 128 k-points, 4 steps) and 48 s (12 atoms, 256 k-points, 6 steps) on 16 vCPUs (Intel Xeon).", "r²SCAN single point with band energies, 2 runs (24 atoms, 300 k-points, spin-polarised): 34 s (bands at 26 k-points) and 49 s (bands at 125 k-points) on 16 vCPUs (Intel Xeon).", "r²SCAN single point with band energies (24 atoms, 75 k-points, bands at 11 k-points, with the density of states on a finer mesh, spin-polarised): 27 s on 16 vCPUs (Intel Xeon).", "r²SCAN+SOC single point with band energies (24 atoms, 75 k-points, bands at 11 k-points, with a search for the band edges over many further k-points, with the density of states on a finer mesh): 2.9 min on 16 vCPUs (Intel Xeon).", "Together these used 2.1 vCPU-hours."]}}